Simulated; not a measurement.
{"series": "Gases in amorphous SnO₂", "what_changes": "the gas", "about": "These values are gathered from the members' own records, and the series may have further members that aren't given here. A pair of members is compared in the methods that have both. The methods disagree on it if two put it in opposite orders, each by more than any stated margin, and it's otherwise too close to tell if one is within that margin. Signs are counted likewise. A percentage is null where the mean size is within the margin. Agreement between methods doesn't show that they're right.", "quantities": [{"quantity": "the energy of solution at the lowest site, above the free gas, in eV", "methods_and_checks": ["Plane-wave PAW DFT in VASP 6.6.1, at Γ, as medians over up to five periodic amorphous cells of about 100 to 150 atoms, each with one whole, neutral molecule or atom of the gas. The cells were quenched by a learned potential, or built by bond switching with an assumed chemistry, and then relaxed by DFT. A learned potential proposed the sites and paths, with N₂ standing in for O₂ and NO, and r²SCAN+rVV10 converged those that decide. The other methods are single points at its structures, and r²SCAN alone lacks long-range dispersion. There is no zero-point or thermal term. Only the whole gas is followed. One that reacts with a film may be held more tightly, or pass through in another form, which these values leave out. r²SCAN+rVV10's medians, with zero-point energy, were compared with measurements by marks that were set beforehand. For He, Ne, H₂, O₂, Ar and N₂ in plain, melt-quenched amorphous SiO₂ they're 0.07 eV from silica glass's heats of solution on average, and five bind too strongly. That passes the mark of 0.1 eV, but is 64% of their mean size, so it shows little more than that they're small. SiO₂ of ordinary density that was built by bond switching does the same. No other member was checked."], "members": [{"member": "He", "note": "In 5 of 5 cells, r²SCAN+rVV10 gives 0.35, 0.43, 0.11, 0.27 and -0.02.", "r²SCAN+rVV10": 0.27, "rev-vdW-DF2": 0.33, "PBE0-D3(BJ)": 0.25, "r²SCAN": 0.34}, {"member": "Ne", "note": "In 5 of 5 cells, r²SCAN+rVV10 gives 0.54, 0.66, 0.15, 0.48 and -0.14.", "r²SCAN+rVV10": 0.48, "rev-vdW-DF2": 0.71, "PBE0-D3(BJ)": 0.6, "r²SCAN": 0.65}, {"member": "Ar", "note": "In 5 of 5 cells, r²SCAN+rVV10 gives 1.86, 2.14, 1.02, 1.86 and 0.08.", "r²SCAN+rVV10": 1.86, "rev-vdW-DF2": 2.17, "PBE0-D3(BJ)": 1.7, "r²SCAN": 2.18}, {"member": "Kr", "note": "In 5 of 5 cells, r²SCAN+rVV10 gives 2.42, 3.06, 1.55, 2.33 and 0.30.", "r²SCAN+rVV10": 2.33, "rev-vdW-DF2": 2.59, "PBE0-D3(BJ)": 2.09, "r²SCAN": 2.74}, {"member": "H₂", "note": "In 5 of 5 cells, r²SCAN+rVV10 gives 0.21, 0.46, 0.08, 0.24 and -0.15. Doubts: the gas sometimes reacted with the film in the learned potential.", "r²SCAN+rVV10": 0.21, "rev-vdW-DF2": 0.31, "PBE0-D3(BJ)": 0.09, "r²SCAN": 0.33}, {"member": "H₂O", "note": "In 5 of 5 cells, r²SCAN+rVV10 gives -0.74, -0.05, -0.86, -0.71 and -1.30. Doubts: the gas sometimes reacted with the film in DFT, and often in the learned potential.", "r²SCAN+rVV10": -0.74, "rev-vdW-DF2": -0.46, "PBE0-D3(BJ)": -0.79, "r²SCAN": -0.48}, {"member": "N₂", "note": "In 5 of 5 cells, r²SCAN+rVV10 gives 1.52, 2.17, 0.88, 1.96 and -0.06. Doubts: the gas sometimes reacted with the film in the learned potential.", "r²SCAN+rVV10": 1.52, "rev-vdW-DF2": 1.99, "PBE0-D3(BJ)": 1.42, "r²SCAN": 1.88}, {"member": "O₂", "note": "In 5 of 5 cells, r²SCAN+rVV10 gives 0.99, 1.62, 0.62, 1.66 and -0.18.", "r²SCAN+rVV10": 0.99, "rev-vdW-DF2": 1.38, "PBE0-D3(BJ)": 1.25, "r²SCAN": 1.34}], "agreement": {"margin": 0.05, "all methods but r²SCAN": {"on_each_member's_sign": {"agree": 8, "disagree": 0}, "on_each_pair's_order": {"agree": 27, "disagree": 0, "too_close_to_tell": 1}}, "all methods": {"on_each_member's_sign": {"agree": 8, "disagree": 0}, "on_each_pair's_order": {"agree": 27, "disagree": 0, "too_close_to_tell": 1}}, "rev-vdW-DF2 against r²SCAN+rVV10": {"on_each_member's_sign": {"agree": 8, "disagree": 0}, "on_each_pair's_order": {"agree": 27, "disagree": 0, "too_close_to_tell": 1}, "mean_difference": 0.262, "mean_absolute_difference_as_percent_of_the_mean_size": 25.0, "mean_absolute_difference_in_changes_between_members_as_percent_of_their_mean_size": 13.5}, "PBE0-D3(BJ) against r²SCAN+rVV10": {"on_each_member's_sign": {"agree": 8, "disagree": 0}, "on_each_pair's_order": {"agree": 28, "disagree": 0}, "mean_difference": -0.0388, "mean_absolute_difference_as_percent_of_the_mean_size": 12.7, "mean_absolute_difference_in_changes_between_members_as_percent_of_their_mean_size": 15.4}, "r²SCAN against r²SCAN+rVV10": {"on_each_member's_sign": {"agree": 8, "disagree": 0}, "on_each_pair's_order": {"agree": 27, "disagree": 0, "too_close_to_tell": 1}, "mean_difference": 0.258, "mean_absolute_difference_as_percent_of_the_mean_size": 24.5, "mean_absolute_difference_in_changes_between_members_as_percent_of_their_mean_size": 12.3}}}, {"quantity": "the barrier to permeation, which is the highest energy on the lowest endless path minus the free gas's, in eV", "methods_and_checks": ["Plane-wave PAW DFT in VASP 6.6.1, at Γ, as medians over up to five periodic amorphous cells of about 100 to 150 atoms, each with one whole, neutral molecule or atom of the gas. The cells were quenched by a learned potential, or built by bond switching with an assumed chemistry, and then relaxed by DFT. A learned potential proposed the sites and paths, with N₂ standing in for O₂ and NO, and r²SCAN+rVV10 converged those that decide. The other methods are single points at its structures, and r²SCAN alone lacks long-range dispersion. There is no zero-point or thermal term. Only the whole gas is followed. One that reacts with a film may be held more tightly, or pass through in another form, which these values leave out. r²SCAN+rVV10's medians, with zero-point energy, were compared with measurements by marks that were set beforehand. Plain, melt-quenched amorphous SiO₂ passes, against silica glass. For He, Ne, H₂, O₂, Ar and N₂ the barriers to diffusion are off by 0.11 eV (14%) on average, and the permeabilities, at 200 to 1,000 °C, by a factor of 5. With Kr too, the permeabilities' activation energies are off by 0.16 eV (19%). Ar's barriers are too high, and O₂'s and N₂'s too low. SiO₂ of ordinary density that was built by bond switching is too open: its permeabilities are about 30 times too high, and their activation energies just miss their mark of 25%. A looser set of four barriers to diffusion, whose real films may differ from these cells, is off by 44%, and misses its mark of 35%. He's in amorphous ZrSiO₄ is within 1%, and water's is too low by under 10% in SiO₂ and by about a quarter in porous SiCOH, but H₂'s in hydrogenated carbon is six times too high. Against membranes that probably have pores or defects, with no mark, the activation energies of He and H₂ in SiC:H are six to eight times too high, and in the most methylated SiCOH, He's is about 20% too high and CO₂'s a third of the measured one. So a deposited film may pass a gas far more easily than these cells do. No other member was checked."], "members": [{"member": "He", "note": "In 5 of 5 cells, r²SCAN+rVV10 gives 1.51, 1.81, 1.07, 1.78 and 1.67.", "r²SCAN+rVV10": 1.67, "rev-vdW-DF2": 1.66, "PBE0-D3(BJ)": 1.72, "r²SCAN": 1.75}, {"member": "Ne", "note": "In 5 of 5 cells, r²SCAN+rVV10 gives 2.70, 3.15, 1.77, 2.71 and 2.47.", "r²SCAN+rVV10": 2.7, "rev-vdW-DF2": 2.95, "PBE0-D3(BJ)": 2.82, "r²SCAN": 2.86}, {"member": "Ar", "note": "In 5 of 5 cells, r²SCAN+rVV10 gives 5.08, 5.36, 3.97, 4.96 and 4.37. Doubts: a lower path may have been missed; a relaxation failed.", "r²SCAN+rVV10": 4.96, "rev-vdW-DF2": 4.7, "PBE0-D3(BJ)": 5.11, "r²SCAN": 5.33}, {"member": "Kr", "note": "In 5 of 5 cells, r²SCAN+rVV10 gives 5.97, 6.61, 4.69, 6.27 and 4.99. Doubts: a lower path may have been missed; a relaxation failed; a cell's value may be too low.", "r²SCAN+rVV10": 5.97, "rev-vdW-DF2": 6.03, "PBE0-D3(BJ)": 5.91, "r²SCAN": 6.38}, {"member": "H₂", "note": "In 5 of 5 cells, r²SCAN+rVV10 gives 1.97, 2.54, 1.38, 1.95 and 3.00. Doubts: the gas sometimes reacted with the film in DFT; a lower path may have been missed.", "r²SCAN+rVV10": 1.97, "rev-vdW-DF2": 2.04, "PBE0-D3(BJ)": 1.93, "r²SCAN": 2.09}, {"member": "H₂O", "note": "In 1 of 5 cells, r²SCAN+rVV10 gives 2.49. Doubts: the gas often reacted with the film in DFT; the cells with no path may be the higher ones; a cell's value is only a lower bound.", "r²SCAN+rVV10": 2.49, "rev-vdW-DF2": 2.52, "PBE0-D3(BJ)": 2.73, "r²SCAN": 2.8}, {"member": "N₂", "note": "In 5 of 5 cells, r²SCAN+rVV10 gives 4.95, 5.31, 3.58, 4.81 and 4.00. Doubts: the gas sometimes reacted with the film in the learned potential; a lower path may have been missed; a relaxation failed.", "r²SCAN+rVV10": 4.81, "rev-vdW-DF2": 4.9, "PBE0-D3(BJ)": 4.85, "r²SCAN": 5.19}, {"member": "O₂", "note": "In 5 of 5 cells, r²SCAN+rVV10 gives 3.67, 4.53, 2.83, 4.11 and 3.60. Doubts: the gas is partly an ion; spin has passed to the film; a lower path may have been missed; a relaxation failed; a cell's highest top wasn't reached; a cell's value may be too low.", "r²SCAN+rVV10": 3.67, "rev-vdW-DF2": 3.74, "PBE0-D3(BJ)": 4.29, "r²SCAN": 4.05}], "agreement": {"margin": 0.05, "all methods but r²SCAN": {"on_each_member's_sign": {"agree": 8, "disagree": 0}, "on_each_pair's_order": {"agree": 27, "disagree": 1}}, "all methods": {"on_each_member's_sign": {"agree": 8, "disagree": 0}, "on_each_pair's_order": {"agree": 27, "disagree": 1}}, "rev-vdW-DF2 against r²SCAN+rVV10": {"on_each_member's_sign": {"agree": 8, "disagree": 0}, "on_each_pair's_order": {"agree": 27, "disagree": 1}, "mean_difference": 0.0375, "mean_absolute_difference_as_percent_of_the_mean_size": 3.0, "mean_absolute_difference_in_changes_between_members_as_percent_of_their_mean_size": 7.9}, "PBE0-D3(BJ) against r²SCAN+rVV10": {"on_each_member's_sign": {"agree": 8, "disagree": 0}, "on_each_pair's_order": {"agree": 28, "disagree": 0}, "mean_difference": 0.14, "mean_absolute_difference_as_percent_of_the_mean_size": 4.7, "mean_absolute_difference_in_changes_between_members_as_percent_of_their_mean_size": 12.4}, "r²SCAN against r²SCAN+rVV10": {"on_each_member's_sign": {"agree": 8, "disagree": 0}, "on_each_pair's_order": {"agree": 28, "disagree": 0}, "mean_difference": 0.276, "mean_absolute_difference_as_percent_of_the_mean_size": 7.8, "mean_absolute_difference_in_changes_between_members_as_percent_of_their_mean_size": 8.2}}}, {"quantity": "the barrier to diffusion, which is the highest energy on the lowest endless path minus the lowest site's, in eV", "methods_and_checks": ["Plane-wave PAW DFT in VASP 6.6.1, at Γ, as medians over up to five periodic amorphous cells of about 100 to 150 atoms, each with one whole, neutral molecule or atom of the gas. The cells were quenched by a learned potential, or built by bond switching with an assumed chemistry, and then relaxed by DFT. A learned potential proposed the sites and paths, with N₂ standing in for O₂ and NO, and r²SCAN+rVV10 converged those that decide. The other methods are single points at its structures, and r²SCAN alone lacks long-range dispersion. There is no zero-point or thermal term. Only the whole gas is followed. One that reacts with a film may be held more tightly, or pass through in another form, which these values leave out. r²SCAN+rVV10's medians, with zero-point energy, were compared with measurements by marks that were set beforehand. Plain, melt-quenched amorphous SiO₂ passes, against silica glass. For He, Ne, H₂, O₂, Ar and N₂ the barriers to diffusion are off by 0.11 eV (14%) on average, and the permeabilities, at 200 to 1,000 °C, by a factor of 5. With Kr too, the permeabilities' activation energies are off by 0.16 eV (19%). Ar's barriers are too high, and O₂'s and N₂'s too low. SiO₂ of ordinary density that was built by bond switching is too open: its permeabilities are about 30 times too high, and their activation energies just miss their mark of 25%. A looser set of four barriers to diffusion, whose real films may differ from these cells, is off by 44%, and misses its mark of 35%. He's in amorphous ZrSiO₄ is within 1%, and water's is too low by under 10% in SiO₂ and by about a quarter in porous SiCOH, but H₂'s in hydrogenated carbon is six times too high. Against membranes that probably have pores or defects, with no mark, the activation energies of He and H₂ in SiC:H are six to eight times too high, and in the most methylated SiCOH, He's is about 20% too high and CO₂'s a third of the measured one. So a deposited film may pass a gas far more easily than these cells do. No other member was checked."], "members": [{"member": "He", "note": "In 5 of 5 cells, r²SCAN+rVV10 gives 1.16, 1.38, 0.96, 1.51 and 1.70.", "r²SCAN+rVV10": 1.38, "rev-vdW-DF2": 1.43, "PBE0-D3(BJ)": 1.32, "r²SCAN": 1.37}, {"member": "Ne", "note": "In 5 of 5 cells, r²SCAN+rVV10 gives 2.17, 2.49, 1.62, 2.23 and 2.61.", "r²SCAN+rVV10": 2.23, "rev-vdW-DF2": 2.23, "PBE0-D3(BJ)": 2.23, "r²SCAN": 2.23}, {"member": "Ar", "note": "In 5 of 5 cells, r²SCAN+rVV10 gives 3.22, 3.22, 2.95, 3.10 and 4.29. Doubts: a lower path may have been missed; a relaxation failed.", "r²SCAN+rVV10": 3.22, "rev-vdW-DF2": 2.92, "PBE0-D3(BJ)": 3.33, "r²SCAN": 3.21}, {"member": "Kr", "note": "In 5 of 5 cells, r²SCAN+rVV10 gives 3.55, 3.55, 3.13, 3.94 and 4.69. Doubts: a lower path may have been missed; a relaxation failed; a cell's value may be too low.", "r²SCAN+rVV10": 3.55, "rev-vdW-DF2": 3.4, "PBE0-D3(BJ)": 3.76, "r²SCAN": 3.57}, {"member": "H₂", "note": "In 5 of 5 cells, r²SCAN+rVV10 gives 1.76, 2.08, 1.30, 1.70 and 3.15. Doubts: the gas sometimes reacted with the film in DFT; a lower path may have been missed.", "r²SCAN+rVV10": 1.76, "rev-vdW-DF2": 1.61, "PBE0-D3(BJ)": 1.79, "r²SCAN": 1.76}, {"member": "H₂O", "note": "In 1 of 5 cells, r²SCAN+rVV10 gives 3.20. Doubts: the gas often reacted with the film in DFT; the cells with no path may be the higher ones; a cell's value is only a lower bound.", "r²SCAN+rVV10": 3.2, "rev-vdW-DF2": 2.98, "PBE0-D3(BJ)": 3.33, "r²SCAN": 3.22}, {"member": "N₂", "note": "In 5 of 5 cells, r²SCAN+rVV10 gives 3.43, 3.14, 2.69, 2.84 and 4.06. Doubts: the gas sometimes reacted with the film in the learned potential; a lower path may have been missed; a relaxation failed.", "r²SCAN+rVV10": 3.14, "rev-vdW-DF2": 2.96, "PBE0-D3(BJ)": 3.07, "r²SCAN": 3.13}, {"member": "O₂", "note": "In 5 of 5 cells, r²SCAN+rVV10 gives 2.68, 2.91, 2.21, 2.45 and 3.78. Doubts: the gas is partly an ion; spin has passed to the film; a lower path may have been missed; a relaxation failed; a cell's highest top wasn't reached; a cell's value may be too low.", "r²SCAN+rVV10": 2.68, "rev-vdW-DF2": 2.31, "PBE0-D3(BJ)": 3.04, "r²SCAN": 2.71}], "agreement": {"margin": 0.05, "all methods but r²SCAN": {"on_each_member's_sign": {"agree": 8, "disagree": 0}, "on_each_pair's_order": {"agree": 24, "disagree": 0, "too_close_to_tell": 4}}, "all methods": {"on_each_member's_sign": {"agree": 8, "disagree": 0}, "on_each_pair's_order": {"agree": 24, "disagree": 0, "too_close_to_tell": 4}}, "rev-vdW-DF2 against r²SCAN+rVV10": {"on_each_member's_sign": {"agree": 8, "disagree": 0}, "on_each_pair's_order": {"agree": 25, "disagree": 0, "too_close_to_tell": 3}, "mean_difference": -0.165, "mean_absolute_difference_as_percent_of_the_mean_size": 6.7, "mean_absolute_difference_in_changes_between_members_as_percent_of_their_mean_size": 18.1}, "PBE0-D3(BJ) against r²SCAN+rVV10": {"on_each_member's_sign": {"agree": 8, "disagree": 0}, "on_each_pair's_order": {"agree": 26, "disagree": 0, "too_close_to_tell": 2}, "mean_difference": 0.0887, "mean_absolute_difference_as_percent_of_the_mean_size": 4.6, "mean_absolute_difference_in_changes_between_members_as_percent_of_their_mean_size": 18.7}, "r²SCAN against r²SCAN+rVV10": {"on_each_member's_sign": {"agree": 8, "disagree": 0}, "on_each_pair's_order": {"agree": 27, "disagree": 0, "too_close_to_tell": 1}, "mean_difference": 0.005, "mean_absolute_difference_as_percent_of_the_mean_size": 0.5, "mean_absolute_difference_in_changes_between_members_as_percent_of_their_mean_size": 2.0}}}]}